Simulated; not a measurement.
{"formula": "C13H17N3O", "space_group": "Cc", "property": "effective masses", "method": {"name": "r²SCAN+rVV10 without spin–orbit coupling or phonons, as the bare bands' conductivity masses, averaged over each edge's carriers at 300 K", "program": "The DFT code and BoltzTraP2 26.3.1"}, "notes": ["A carrier's mass is the harmonic mean over directions.", "The distance to the next band is the least at one k-point, among the states within 0.1 eV of the edge.", "A density-of-states mass gives the effective density of states at 300 K, and can lie under the conductivity mass where a band isn't parabolic.", "Values are capped at 50 mₑ. A heavier mass is only rough, and the interpolation's noise can make it far too light.", "Coordinates of k are in the reciprocal axes of the conventional cell.", "The remaining notes are on the crystal's structure and ground state.", "In a crystal of molecules, the gap in r²SCAN+rVV10 was typically 35 to 45% narrower than by G₀W₀ in our tests."], "caution": "Some of these results are doubtful; see the notes after them.", "structure": {"cell": {"a": 15.325, "b": 9.556, "c": 7.873, "beta": 97.79}, "sites": [["C", "4a", 0, 0.0615, 0], ["C", "4a", 0.0513, 0.1967, 0.0447], ["C", "4a", 0.0612, 0.2968, 0.8915], ["C", "4a", 0.0968, 0.4256, 0.9959], ["C", "4a", 0.1165, 0.2467, 0.7705], ["C", "4a", 0.1435, 0.1598, 0.1358], ["C", "4a", 0.1924, 0.4061, 0.0741], ["C", "4a", 0.1986, 0.2859, 0.2032], ["C", "4a", 0.3646, 0.3319, 0.5803], ["C", "4a", 0.3747, 0.1, 0.7372], ["C", "4a", 0.3869, 0.1625, 0.9067], ["C", "4a", 0.402, 0.4178, 0.445], ["C", "4a", 0.4109, 0.8081, 0.1028], ["H", "4a", -0.0031, 0.3187, 0.8177], ["H", "4a", 0.0091, -0.0056, 0.1136], ["H", "4a", 0.0314, 0.0058, 0.9031], ["H", "4a", 0.085, 0.4773, 0.4238], ["H", "4a", 0.1361, 0.0887, 0.2415], ["H", "4a", 0.1767, 0.1004, 0.0441], ["H", "4a", 0.1751, 0.3222, 0.3207], ["H", "4a", 0.2163, 0.5033, 0.1371], ["H", "4a", 0.2327, 0.3858, 0.972], ["H", "4a", 0.267, 0.2538, 0.2371], ["H", "4a", 0.2942, 0.3123, 0.5469], ["H", "4a", 0.3041, 0.0834, 0.6988], ["H", "4a", 0.3735, 0.3883, 0.7023], ["H", "4a", 0.37, 0.4801, 0.9329], ["H", "4a", 0.3897, 0.366, 0.32], ["H", "4a", 0.3984, 0.1338, 0.4813], ["H", "4a", 0.4073, -0.0017, 0.7428], ["O", "4a", 0.0424, 0.4298, 0.1316], ["N", "4a", 0.006, 0.7102, 0.6545], ["N", "4a", 0.1599, 0.2058, 0.672], ["N", "4a", 0.3958, 0.212, 0.0418]], "relaxed_in": "r²SCAN+rVV10", "starting_structure": "a measured one from the Crystallography Open Database"}, "values": {"electron_mass_mₑ": 2.3, "electron_masses_by_direction_mₑ": {"along c": 0.86, "normal to the bc plane": 10, "along b": 22}, "electron_density_of_states_mass_mₑ": 3.6, "effective_density_of_conduction_states_at_300_K_per_cm3": 1.7e+20, "conduction_bottom_at": "zone-boundary point k = (1, 0, 0)", "distance_to_the_next_conduction_band_eV": 0.08, "hole_mass_mₑ": 16, "hole_masses_by_direction_mₑ": {"along c": 6.0, "along b": 44, "normal to the bc plane": "over 50"}, "hole_density_of_states_mass_mₑ": 12, "effective_density_of_valence_states_at_300_K_per_cm3": 1e+21, "valence_top_at": "zone-boundary point k = (0.5, 0.5, 0)", "distance_to_the_next_valence_band_eV": 0.02}, "ground_state": {"method": "r²SCAN+rVV10", "program": "dft", "energy_above_hull_meV_per_atom": 228, "magnetic_order": "none"}, "notes_on_the_results": {"notes": ["Holes, whose edge lies at the zone-boundary point k = (0.5, 0.5, 0): 6.02 mₑ along c, 44.2 along b and 240 normal to the bc plane, with a harmonic mean of 15.5. Their density-of-states mass, with all bands and valleys, is 11.8 mₑ. At the edge's own wavevector, the next band lies 0.23 eV lower. Among the states within 0.1 eV of the edge, that vertical distance falls to about 0.02 eV.", "The remaining notes are on the crystal's structure and ground state.", "Its volume ends 6% smaller than in the measured structure from which it began. The calculation leaves out thermal and zero-point expansion."], "on_the_method": {"known_error": "We have no test on crystals of molecules or on bands as narrow as its holes', whose masses depend strongly on the functional, and whose real carriers often hop as small polarons."}}, "run_times": {"this_property": ["r²SCAN+rVV10 single point with band energies, 6 runs (68 atoms, 24 k-points): from 10 s (bands at 1 k-point) to 1.7 min (bands at 320 k-points) on 16 vCPUs (AMD EPYC), summing to 6.0 min.", "BoltzTraP2, band interpolation and Boltzmann transport (68 atoms, 6 bands, 490 irreducible k-points): 3 s on 4 vCPUs (Intel Xeon).", "Together these used 96 vCPU-minutes."]}}